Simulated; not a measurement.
{"formula": "ZrTaC2", "space_group": "P4/mmm", "property": "plasma frequency and Fermi velocity", "method": {"name": "r²SCAN", "program": "The DFT code and BoltzTraP2 26.3.1", "known_error": "In our tests on 28 metals, its plasma frequencies missed the measured ones by 13% in the median and were mostly too high, most of all in the magnets Fe and FeSn, at 1.7 and 2.6 times the measured."}, "notes": ["BoltzTraP2 interpolated the bands from 904 irreducible k-points. The sums over the Fermi surface are at 300 K, without spin–orbit coupling. The plasma frequency is Drude's, unscreened. All electrons are taken to have one mean free path λ, which isn't calculated. Correlations that make electrons heavier are left out."], "values": {"plasma_frequency_eV": 6.42, "rms_fermi_velocity_1e5_m_per_s": 8.38, "resistivity_times_mean_free_path_1e-16_ohm_m2": 10.2, "lowest_plasma_frequency_eV": 6.29, "highest_plasma_frequency_eV": 6.67, "resistivity_times_mean_free_path_along_best_axis_1e-16_ohm_m2": 9.48, "resistivity_times_mean_free_path_along_worst_axis_1e-16_ohm_m2": 10.6}, "structure": {"cell": {"a": 3.239, "c": 4.565}, "sites": [["Zr", "1a", 0, 0, 0], ["Ta", "1d", 0.5, 0.5, 0.5], ["C", "1b", 0, 0, 0.5], ["C", "1c", 0.5, 0.5, 0]], "relaxed_in": "r²SCAN", "starting_structure": "a calculated one from the Open Quantum Materials Database"}, "ground_state": {"method": "r²SCAN", "program": "dft", "energy_above_hull_meV_per_atom": 49, "magnetic_order": "none"}, "notes_on_the_results": {"notes": ["The plasma frequency is 6.29 eV in the ab plane and 6.67 along c, with a root mean square of 6.42. On their own k-mesh, these sums have 0.27 states per eV and atom at the Fermi level.", "The resistivity times λ is 10.6 × 10⁻¹⁶ Ω m² in the ab plane and 9.48 along c, with a harmonic mean of 10.2.", "The remaining notes are on the crystal's structure and ground state.", "The crystal lies 49 meV per atom above another structure of this formula, one from the Materials Project in space group R-3m."]}, "run_times": {"this_property": ["r²SCAN single point with band energies, 5 runs (4 atoms, 864 k-points): from 8 s (bands at 144 k-points) to 12 s (bands at 904 k-points) on 4 vCPUs (AMD EPYC), summing to 49 s.", "BoltzTraP2, band interpolation and Boltzmann transport, 3 runs (4 atoms, 6 bands): from 12 s (904 irreducible k-points) to 13 s (356 irreducible k-points) on 4 vCPUs (AMD EPYC), summing to 38 s.", "Together these used 5.8 vCPU-minutes."]}}